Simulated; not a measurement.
{"film": "amorphous In–La oxide (In:La = 5:1)", "defect": "one H in an oxygen vacancy", "series": "Single H atoms in oxygen vacancies in amorphous In–La oxide (In:La = 5:1), from site to site", "method": "Plane-wave PAW DFT in our DFT code, at the one k-point (¼, ¼, ¼) and at the film's own fixed lattice. r²SCAN found the structures, with the middle of a smooth cutoff at 330 eV in the searches and then at 540 eV. HSE06, DD-PBE0 and HISS are single points at those structures, at 510 eV. DD-PBE0 has 1/ε∞ = 0.245 of exact exchange, by the film's calculated ε∞, and HISS is a double range-separated hybrid. An even number of electrons was relaxed without spin, and then tested for a lower magnetic state in r²SCAN, but in the hybrids only at saddles with a narrow gap. \"HSE06, relaxed\" is no single point, but has each structure converged again in HSE06. At each charge DFT relaxed starting structures about the site, and for a full shell that stayed there a learned potential proposed more. The lowest form at the site was taken, which needn't be the lowest in the cell. Where hops were searched, it then settled, step by step, into any lower minimum that it reaches with its electrons kept, either over less than 0.2 eV or, if that minimum is no hop away, by a way no higher than its lowest hop. Values are for the settled form unless they say otherwise. Only forms with the H on metal were searched, and a hydroxyl beside trapped electrons may lie lower, as one did by 1.1 eV in r²SCAN in a cell of amorphous SnO₂. Further electrons count as the defect's if a metal within 4.2 Å of the H has a good share of them, so their trap may be a new bond beside it. Some starts at −1 moved metals, an O or the H by 1 to 3 Å to make room for one, and how fast such a form arises is unknown. The learned potential followed up only the first round of those starts, and only where that gave a new or lower form. A formation energy has the Fermi level at the conduction edge, counts O from ½O₂ and H from ½H₂ at rest, and has Kumagai and Oba's correction for a charge's images. A level (q/q′) is the Fermi level at which those charges tie. Levels are counted from the same method's conduction edge in the perfect cell, with its atoms at rest, so a negative one is in the gap and a positive one in the band. That edge is at Γ, from a 2×2×2 mesh. Electrons that spread over more than a quarter of the atoms are the band's, and give no value. Atoms' shares and charges, lengths and harmonic wavenumbers are r²SCAN's. A free energy adds the ideal gas and three modes for each atom that comes or goes, and no other change in the film's vibrations or edges. To see whether the glass itself had relaxed, each full shell's form was undone, with any missing O put back in the best of up to 25 holes. A form one hop away wasn't, and may include such a gain. It's the end of one of the lowest few hops, and others may end lower. A metal counts as bonded to O and to H within 2.65 and 2.45 Å for In and 3.2 and 2.9 Å for La. A bond to O is broken or made if it passes that by 0.15 Å on both sides. Coordinates are in Å from the O, the vacant site, the H or the middle of two H.", "film's_making": "The film is modelled by 6 cubic and periodic cells of 150 atoms, with no surface and no hydrogen of their own. They're fully oxidised (In at +3, La at +3), so no cation dopes them, and they have no carriers. A learned potential cooled each from a melt, at 30 K/ps from 1,900 to 700 K, at no pressure. Its cations began mixed at random, and cells so small can't show whether they would separate. r²SCAN relaxed the cells to zero pressure, though a cube keeps a shear stress, mostly of 1 to 2 GPa, and aged them: it put a vacancy (neutral, and +2) or a proton at each O, or a hydride beside each metal atom, relaxed, undid that and relaxed again, and kept forms that were over 0.04 eV lower with no O–O or metal–metal bond. A wider search can still find lower ones. A sputtered or ALD film isn't made so, and its structure may differ.", "known_errors": "A random sample of defects was repeated, across some tens of amorphous oxides of In or Sn with various other cations. At the same structures, 34 r²SCAN levels differed in VASP by 0.03 eV, and 70 formation energies by 0.05 (root mean squares; 2 and 4% of the gap). From each method's conduction edge, 136 levels lay on average 0.53 eV higher in r²SCAN than in the RPA with G₀W₀'s edge, and 0.38 higher in HSE06 (20 and 14% of G₀W₀'s gap). DD-PBE0's and HISS's differed from the RPA's by 2 and 4% of it (root mean squares), though their gaps are 19 and 23% wider. None of those was a one-electron level, or that of a hydroxyl's own search. The following tests are of the same methods in amorphous In–Ga–Zn oxides, and not in this film. At 34 sites r²SCAN's search was repeated with twice the effort and another seed. Of their 60 forms, 49 kept their energy within 0.05 eV. Seven came out lower, by up to 0.4 eV (about 30% of r²SCAN's gap), and four higher, by up to 0.75. Forms in five compositions were relaxed again in cells eight times as large, in r²SCAN at the lower cutoff and with no new search. Some bare vacancies then gave their electrons to the band, and fell by 0.4 to 1.5 eV (30% of r²SCAN's gap or more), so the small cell can hold forms that a film wouldn't. They were all three neutral ones whose filled level lay within 0.3 eV of the conduction edge, three of 13 from there to 0.7, and seven of nine at +1 within 0.6, but none of 13 deeper forms. With electrons kept at the defect, 39 levels moved by 0.05 eV (root mean square; 4% of that gap), and 81 formation energies by 0.06, but 20 others, in which more than five atoms move over 0.5 Å, by 0.18 (15%). Those tests were made before starts that rearrange the film were added at −1. With about twice the starts, that form's energy then stayed within 0.05 eV at 11 of 16 sites, fell at two, by up to 0.7 eV (about half of r²SCAN's gap), and rose at three, by up to 0.5. In cells eight times as large, 20 forms with two electrons trapped beside one H were relaxed again too. Five of the nine whose filled level lay over r²SCAN's conduction edge or within 0.3 eV of it gave them to the band, but none of 11 deeper ones. With their electrons kept, their levels moved by 0.05 eV (root mean square; 3% of r²SCAN's gap).", "lab_check": "Nothing that this method gives for defects in this film has been checked against measurements. Against six measured amorphous oxides with Sn or Mg, HSE06's gaps were on average 31% too narrow, and HISS's and DD-PBE0's 12 and 15% off (root mean squares). What follows is of the same method in oxides of In, Ga and Zn alone. We found no measured thermodynamic level or formation energy of this defect in an amorphous film, so those and their trends with composition are unchecked. In crystalline ZnO, r²SCAN makes H on an O site a shallow donor, as is observed. Five of hydrogen's harmonic wavenumbers in crystalline ZnO and In₂O₃ were 5.3% from measured ones in r²SCAN (root mean square, with the stretches' anharmonicity taken out), which just misses our bar of 5%. This defect's two were 8% low and 5% high. HSE06's gap of amorphous InGaZnO₄ is 21% under measured ones, and DD-PBE0's and HISS's are 8 to 9% over.", "cell": {"atoms": "In50 La10 O90", "side_Å": 12.73, "film's_density_g/cm³": 6.82}, "site": "cell 6, site 114 (In2La2), an O that was chosen at random, apart from its cell's others", "that_O_in_the_perfect_film": {"its_metals_(and_how_many_O_each_has)": "In at 2.07 Å (6 O), In at 2.09 Å (6 O), La at 2.53 Å (8 O), La at 2.59 Å (8 O)", "Bader_charge_e": -1.32, "electron's_potential_energy_over_the_mean_at_O_eV": 0.21, "atoms_within_3.5_Å_xyz": "O 0.00 0.00 0.00; In 0.42 1.36 1.51; In 1.12 -1.72 -0.40; La 0.39 1.35 -2.10; La -2.30 -1.18 -0.22; O -2.01 0.66 -1.80; O -0.74 -2.66 -0.88; O 0.68 2.83 -0.17; O 1.10 -1.23 -2.58; O 2.77 1.27 0.91; O 1.40 -2.50 1.54; O 0.96 0.17 3.25; O -1.53 -1.75 2.47; O -1.36 1.68 2.72"}, "cell's_gap_eV": {"r²SCAN": 1.53, "HSE06": 2.43, "DD-PBE0": 3.09, "HISS": 3.3, "HSE06, relaxed": 2.49}, "calculated_static_permittivity_in_the_correction": 17.0, "charges": [{"charge": "+1", "starting_structures": "28", "hydrogen_is": "H on metal", "hydrogen": [{"nearest_O_Å": 2.821, "its_metals": "In at 1.93 Å (5 O), In at 1.97 Å (5 O), La at 2.80 Å (7 O)", "Bader_charge_e": -0.5}], "from_the_chosen_site_Å": 0.3, "film's_change": {"furthest_move": "O by 0.92 Å", "move_over_0.5_Å": "3 O", "bonds_broken": "1 In–O and 2 La–O", "bonds_made": "4 In–O and 1 La–O"}, "atoms_within_3.5_Å_xyz": "H 0.00 0.00 0.00; In 0.20 1.37 1.35; In 0.83 -1.69 -0.58; La 0.20 1.46 -2.39; O 0.43 2.77 -0.27; O -1.10 -2.45 -0.91; O -2.16 0.72 -1.80; O 2.52 1.27 0.77; O 0.83 -1.08 -2.72; O 1.12 -2.53 1.33; O 0.67 0.12 3.00; La -2.87 -1.23 -0.40; O -1.87 -1.73 2.26; O -1.60 1.76 2.47; O 3.02 -1.47 -0.95", "H's_wavenumbers_cm⁻¹": [1383, 804, 636], "formation_energy_eV": {"r²SCAN": 3.01, "HSE06": 2.95, "DD-PBE0": 3.26, "HISS": 3.52, "HSE06, relaxed": 2.96}, "of_which_the_images'_correction_in_r²SCAN_eV": 0.07, "a_lower_form_one_hop_away": {"hop": "from H on metal to a hydroxyl", "barrier_in_r²SCAN_eV": 1.31, "formation_energy_eV": {"r²SCAN": 2.78, "HSE06": 2.6, "DD-PBE0": 2.91, "HISS": 3.26, "HSE06, relaxed": 2.62}}, "to_add_for_a_free_energy_eV": {"for its O, against 0.2 bar of O₂": {"100 °C": -0.38}, "for its H, against 0.05 bar of H₂": {"100 °C": 0.29}, "note": "Those two gases can't be in equilibrium together. In H₂, water sets a far lower potential for O, which wasn't calculated."}}, {"charge": "0", "starting_structures": "8, of which 8 gave electrons to the conduction band"}, {"charge": "−1", "starting_structures": "68, of which 45 gave electrons to the conduction band and 5 trapped their charge elsewhere in the film", "hydrogen_is": "H on metal", "hydrogen": [{"nearest_O_Å": 2.669, "its_metals": "In at 1.75 Å (5 O), La at 2.46 Å (7 O)", "Bader_charge_e": -0.45}], "trapped_electrons": {"of_the_highest_filled_level": "In with 3 O has 35% (and gains 1.05 e)"}, "from_the_chosen_site_Å": 0.9, "film's_change": {"furthest_move": "O by 0.98 Å", "move_over_0.5_Å": "4 O and 1 In", "bonds_broken": "4 In–O and 1 La–O", "bonds_made": "3 In–O and 1 La–O"}, "atoms_within_3.5_Å_xyz": "H 0.00 0.00 0.00; In 0.28 -1.71 -0.21; La -0.39 1.50 -1.92; In -1.15 1.29 1.88; O 2.14 1.24 0.99; O -0.02 2.92 -0.12; O 2.49 -1.54 -0.72; O -1.68 -2.44 -0.58; O 0.18 -1.20 -2.78; O 0.53 -2.56 1.72; O -2.74 0.68 -1.46; O -0.08 0.13 3.46", "H's_wavenumbers_cm⁻¹": [1714, 713, 446], "trapped_electrons'_Kohn–Sham_level_eV": {"r²SCAN": 0.12, "HSE06": -0.26, "DD-PBE0": -0.88, "HISS": -0.61, "HSE06, relaxed": -0.51}, "of_which_the_images'_correction_in_r²SCAN_eV": 0.05, "to_add_for_a_free_energy_eV": {"for its O, against 0.2 bar of O₂": {"100 °C": -0.38}, "for its H, against 0.05 bar of H₂": {"100 °C": 0.29}, "note": "Those two gases can't be in equilibrium together. In H₂, water sets a far lower potential for O, which wasn't calculated."}}], "level_(+1/−1)_from_the_conduction_edge_eV": {"r²SCAN": 0.95, "HSE06": 0.8, "DD-PBE0": 0.51, "HISS": 0.54, "HSE06, relaxed": 0.75}, "that_level_with_the_lower_forms_one_hop_away_eV": {"r²SCAN": 1.07, "HSE06": 0.97, "DD-PBE0": 0.68, "HISS": 0.67, "HSE06, relaxed": 0.92}, "stable_charge_at_the_conduction_edge,_before_any_hop": {"r²SCAN": "+1", "HSE06": "+1", "DD-PBE0": "+1", "HISS": "+1", "HSE06, relaxed": "+1"}, "those_methods_agree_on_it": true, "notes": ["At charge −1, in r²SCAN and HSE06, the highest filled level lies over the conduction edge or within 0.3 eV of it, so in a larger cell the band may take its electrons."], "note_on_the_runs": "A run of rough relaxations has up to four, with the time of all and the steps of the longest.", "run_times": ["rough r²SCAN relaxations of a search, in our DFT code, 44 runs (150 atoms): 53 to 2,531 s each on 4 vCPUs (AMD EPYC, Intel Xeon).", "relaxations with a learned potential, and not DFT, 2 runs (150 atoms): 3 to 5 s each on one shared H100.", "r²SCAN relaxation and single point, in our DFT code, 5 runs (150 atoms): 211 to 815 s each on 8 vCPUs (AMD EPYC, Intel Xeon).", "single points in HSE06, DD-PBE0, HISS, with the search for lower states, in our DFT code, 3 runs (150 atoms): 599 to 778 s each on 16 vCPUs (AMD EPYC).", "HSE06 relaxation and single point, in our DFT code, 3 runs (150 atoms): 382 to 433 s each on 16 vCPUs (AMD EPYC).", "r²SCAN force constants by finite differences, in our DFT code, 3 runs (150 atoms): 229 to 646 s each on 8 vCPUs (Intel Xeon).", "the molecule O₂ in each method, in our DFT code (2 atoms): 634 s on 8 vCPUs (Intel Xeon).", "the molecule H₂ in each method, in our DFT code (2 atoms): 108 s on 8 vCPUs (AMD EPYC 9755).", "single points in r²SCAN, HSE06, DD-PBE0, HISS, with the search for lower states, in our DFT code (150 atoms): 1,854 s on 32 vCPUs (AMD EPYC).", "single points in HSE06, with the search for lower states, in our DFT code (150 atoms): 34 s on one H100."]}